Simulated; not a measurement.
{"formula": "VNi15Ge4", "space_group": "P4/mmm", "property": "magnetic ground state among collinear orders", "method": {"name": "r²SCAN", "program": "dft", "known_error": "On metals of V to Ni other than oxides and halides in our tests, it told rightly whether a magnet has a net moment or is an antiferromagnet in 82 of 96, made strong magnets' net moments 14% too large on average, and gave moments to 13 of 22 that have no magnetic order. Its competing phases and elements may have used any of our builds. Put on one zero, their energies agreed within 0.13 meV per atom in nine of ten, but about one magnetic run in fifty ended in another state."}, "structure": {"cell": {"a": 3.531, "c": 17.631}, "sites": [["V", "1a", 0, 0, 0], ["Ni", "1c", 0.5, 0.5, 0], ["Ni", "2e", 0, 0.5, 0.5], ["Ni", "2h", 0.5, 0.5, 0.1983], ["Ni", "2h", 0.5, 0.5, 0.3993], ["Ni", "4i", 0, 0.5, 0.0972], ["Ni", "4i", 0, 0.5, 0.2991], ["Ge", "2g", 0, 0, 0.2011], ["Ge", "2g", 0, 0, 0.4004]], "relaxed_in": "r²SCAN", "starting_structure": "a calculated one from the Alexandria database"}, "values": {"magnetic_order": "none", "kind_of_order_is_decided_in_this_method": true, "net_moment_μB_per_formula_unit": 0.0}, "ground_state": {"method": "r²SCAN", "program": "dft", "energy_above_hull_meV_per_atom": 0}, "notes_on_the_results": {"notes": ["No lower state came from starting with parallel spins."]}}